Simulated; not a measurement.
{"formula": "La2ZnMnO6", "space_group": "P2_1/c", "property": "dielectric response", "method": {"name": "r²SCAN+U (U = 1.7 eV on Mn) finite displacements for the vibrations and the Born charges, by forces and Berry phases, and HSE06 perturbation theory for the electronic permittivity, at 0 K, in its magnetic order and averaged over that order's domains", "program": "dft", "known_error": "In our tests of this method on magnetic insulators in which HSE06 gave a value, most of them with a U, the electronic permittivity was typically 5% from the measured one (12 crystals, whose mean errors reached 10%), and the static one typically 7% (15, many measured at room temperature, whose mean errors reached 21%)."}, "notes": ["Perturbation theory here doesn't take r²SCAN with spin, so the electronic permittivity is HSE06's, on the same structure.", "The indices and the reflectance, at normal incidence, hold well below the gap and above the vibrations, and the polarisability is by Clausius and Mossotti's relation. A single permittivity is a mean over directions, and the single index and the reflectance follow from the mean electronic permittivity. The principal indices are listed lowest first, and the birefringence is their spread.", "Tensors have x along a and y in the plane of a and b, and a Born tensor is that of the atom at its site's listed position, with a row for each direction of the field. An element's sites are numbered in the structure's order.", "The listed frequencies are harmonic, at Γ and transverse, with each degenerate set given once. Stability away from Γ wasn't calculated.", "The remaining notes are on the crystal's structure and ground state.", "In our tests on oxides, the gap in r²SCAN with a U missed measured ones by 0.5 eV on average, and was about as often too wide as too narrow.", "r²SCAN+U can choose the wrong magnetic order, or give one to a crystal that really has none."], "structure": {"cell": {"a": 5.529, "b": 5.511, "c": 9.534, "beta": 125.23}, "sites": [["La", "4e", 0.2557, 0.0271, 0.7499], ["Zn", "2a", 0, 0, 0], ["Mn", "2d", 0.5, 0, 0.5], ["O", "4e", 0.1892, 0.0113, 0.2607], ["O", "4e", 0.2712, 0.7121, 0.038], ["O", "4e", 0.3288, 0.2305, 0.0388]], "relaxed_in": "r²SCAN+U (U = 1.7 eV on Mn)", "starting_structure": "a guess, made by putting other elements into another crystal's structure, and relaxing or resizing it with learned potentials"}, "values": {"static_permittivity": 25.6, "electronic_permittivity": 5.28, "ionic_permittivity": 20.3, "refractive_index": 2.3, "principal_refractive_indices": [2.287, 2.291, 2.315], "birefringence": 0.028, "reflectance_below_the_gap": 0.155, "electronic_polarisability_Å3_per_formula_unit": 16.7, "static_permittivity_tensor": [[24.6, 0, -0.5], [0, 27.5, 0], [-0.5, 0, 24.7]], "electronic_permittivity_tensor": [[5.35, 0, -0.02], [0, 5.25, 0], [-0.02, 0, 5.23]], "born_charges_e": [{"site": "La", "mean": 4.32, "tensor": [[4.53, -0.26, -0.21], [-0.2, 4.25, 0.01], [0.17, 0.17, 4.18]]}, {"site": "Zn", "mean": 2.87, "tensor": [[2.9, -0.11, 0.2], [0.08, 2.86, 0.03], [-0.14, 0.03, 2.86]]}, {"site": "Mn", "mean": 3.95, "tensor": [[3.99, -0.09, -0.12], [-0.06, 3.89, -0.12], [-0.05, 0, 3.99]]}, {"site": "O1", "mean": -2.59, "tensor": [[-2.45, -0.14, -0.35], [-0.15, -2.02, 0.11], [-0.53, 0.12, -3.29]]}, {"site": "O2", "mean": -2.58, "tensor": [[-3.0, 0.49, 0.24], [0.58, -2.57, -0.21], [0.23, -0.03, -2.15]]}, {"site": "O3", "mean": -2.57, "tensor": [[-2.53, -0.6, 0.28], [-0.52, -3.03, 0.4], [0.22, 0.3, -2.16]]}], "infrared_active_frequencies_cm-1": [82, 115, 122, 153, 158, 162, 164, 165, 179, 215, 219, 222, 229, 244, 251, 288, 298, 299, 323, 352, 379, 401, 410, 419, 427, 437, 466, 536, 543, 548, 551, 567, 574], "permittivity_that_each_adds": [0.0, 0.1, 0.6, 2.42, 1.49, 1.11, 0.29, 1.84, 0.38, 2.57, 2.96, 2.07, 0.76, 0.02, 0.03, 0.04, 0.01, 0.08, 0.05, 0.0, 0.09, 0.51, 0.66, 0.99, 0.01, 0.03, 0.04, 0.0, 0.48, 0.41, 0.0, 0.3, 0.0], "other_optical_frequencies_cm-1": [74, 98, 125, 132, 136, 139, 156, 174, 178, 228, 276, 295, 345, 386, 409, 421, 433, 478, 486, 491, 502, 607, 652, 676], "highest_polar_longitudinal_frequency_cm-1": 682}, "ground_state": {"method": "r²SCAN+U", "program": "dft", "energy_above_hull_meV_per_atom": 0, "magnetic_order": "antiferromagnetic"}, "notes_on_the_results": {"notes": ["Of the 20.3 that the ions add to the mean permittivity, 2.96 comes from the vibration at 219 cm⁻¹ (kinetic energy 50% Zn, 38% O and 10% Mn), 2.57 from that at 215 cm⁻¹ (65% Zn and 30% O) and 2.42 from that at 153 cm⁻¹ (36% La, 33% Zn and 20% O). The lowest vibration that adds 0.1 or more is at 122 cm⁻¹ (74% La and 18% Zn), and adds 0.60. The polar vibrations' mean frequency, weighted by what each adds and taken over inverse squares, is 195 cm⁻¹.", "The lowest optical vibration's kinetic energy is 82% La and 18% O, and the highest one's 100% O.", "The structure's symmetry forbids piezoelectricity.", "For comparison, the crystal was relaxed again and calculated wholly in PBEsol, with a U of 3.9 eV on Mn. Its volume there is 1.2% smaller. Its gap on the k-mesh is then 1.91 eV. That gives a mean electronic permittivity of 6.60 and a static one of 26.0, with the lowest vibration at 79 cm⁻¹. That relaxation, and any run in PBEsol with phonons or Berry phases, count in this record's times, but not in its values."]}, "run_times": {"this_property": ["r²SCAN+U finite-difference Γ-point phonons with their ground state (40 atoms, 36 k-points, spin-polarised): 13 min on 16 vCPUs (AMD EPYC).", "r²SCAN+U single point with Berry-phase polarisation, 61 runs (40 atoms, 72 k-points, spin-polarised): 21 s to 4.1 min each on 16 vCPUs, summing to 81 min.", "HSE06 single point (40 atoms, 12 k-points, spin-polarised): 76 s on 16 vCPUs (Intel Xeon).", "HSE06 DFPT permittivity and Born charges with their ground state (40 atoms, 12 k-points, further k-points of its own for the field's response, spin-polarised): 6.3 min on 32 vCPUs (AMD EPYC).", "PBEsol+U single point (40 atoms, 16 k-points, spin-polarised): 36 s on 4 vCPUs (AMD EPYC).", "PBEsol+U single point (40 atoms, 80 k-points, spin-polarised): 40 s on 16 vCPUs (AMD EPYC).", "PBEsol+U relaxation (40 atoms, 16 k-points, spin-polarised, 5 steps): 20 s on 16 vCPUs (AMD EPYC).", "PBEsol+U single point with band energies, 3 runs (40 atoms, 80 k-points, spin-polarised): from 75 s (bands at 34 k-points) to 96 s (bands at 20 k-points) on 16 vCPUs (AMD EPYC), summing to 4.4 min.", "PBEsol+U DFPT Γ-point phonons, permittivity and Born charges with their ground state (40 atoms, 36 k-points, further k-points of its own for the field's response, spin-polarised): 16 min on 16 vCPUs (AMD EPYC).", "Together these used 34 vCPU-hours."]}}